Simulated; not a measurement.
{"material": "amorphous SiO₂/largely crystalline HfO₂ with an oxide layer of Ag, at 10.9×10¹⁴ cations/cm²", "family": "thinner and thicker dipole layers between amorphous silica and largely crystalline hafnia", "design": {"dopant": "Ag", "codopant": null, "share": 50, "cations": 12}, "added_cations_1e14_per_cm2": {"Ag": 10.88}, "method": "Learned potentials made this structure. NEP89 quenched the two films, and PET-MAD relaxed them, and then, with every mass set to 25 u, melted the middle of the stack at 5000 K, held it at 3200 K for 4.5 ps, cooled it to 1400 K in 9 ps and then to 100 K, and relaxed it. r²SCAN at 500 eV (PAW, Γ point, dipole correction) then relaxed it for up to 12 steps, towards 0.12 eV/Å. Atoms tagged 0 stayed where the potentials put them, and those tagged 2 moved as one body. The undoped stacks' and crystalline oxides' values were calculated beforehand in the DFT code, with the same PAW files. A threshold shift is the vacuum step of a blank, which is the same stack with a layer of HfO₂, less this stack's. The blank's layer has as many cations as this one. What HSE06 adds to the blank is taken from a blank with eight. No cell was tested for whether bonds still join the silica to the hafnia.", "check_against_measurements": "At this dose the method failed its check. With La, Al and Y, mean shifts from the blank were 0.37 V off, where predicting no shift gives 0.29, though the three came out in the measured order. From the stack with no layer, which wasn't the check's zero, they were 0.20 V off. The measured values were interpolated or scaled from other doses, and the other elements and quantities are unchecked at this one. No measured shift was compared for Ag.", "limits": "There is no silicon channel, gate metal or fixed charge, and the layer was put at the interface by hand. The potentials have no explicit long-range electrostatics. PET-MAD's energies favour large dipoles more than r²SCAN's do, so it probably exaggerates differences between layers. The slab's free faces can set its gap. The melt's height is fixed by an assumed volume for each oxide, which the added thickness mostly repeats.", "note": "This is one small glass. Its step scatters from glass to glass by 0.6 to 1.2 V, depending on the layer, so only the mean of many is a prediction. A state's shares are as the DFT code divides it among the atoms, and another division would give other shares.", "zero_of_the_shifts": "The blank only adds HfO₂ to HfO₂, which should shift nothing, yet its vacuum step lies 0.41 ± 0.05 V from that of the stack with no layer, for an unknown cause. So the zero of these shifts is unsure by about that much, and those from the blank were mostly more negative than the measured ones.", "threshold_shift_of_all_cells_V": {"mean": -1.134, "standard_error": 0.082, "cells": 111, "mean_from_the_stack_with_no_layer": -0.73}, "r2SCAN": {"vacuum_step_hafnia_less_silica_eV": 0.123, "slab_gap_eV": 2.155, "highest_filled_state_shares": {"Si": 0.02, "O": 0.41, "Hf": 0.01, "Ag": 0.57}, "lowest_empty_state_shares": {"Si": 0.03, "O": 0.43, "Hf": 0.04, "Ag": 0.5}, "threshold_shift_V": -1.576, "largest_force_left_eV_per_angstrom": 0.263, "dopants": {"Ag": {"effective_coordination_number": 3.09, "oxygen_bond_angstrom": 2.296, "share_of_its_oxygens_on_Si": 0.48, "share_of_its_oxygens_on_Hf": 0.66}}, "Si_O_Si_bridges": 44, "oxygens_on_one_Si": 8, "O_O_bonds": 0}, "structure_from_the_learned_potentials": {"cell_angstrom": [10.5, 10.5, 29.0], "elements": "Si O Si O O O O O O Si O O Si O O O Si O O O Si O O O Si O O O O O Si O Si Si Si Si Si Si O O O O O Si Si O O O Si O O Si O Si Si O O Si O Si O O O O Si O O O O O Si O O O O Hf O O O O Hf O O Hf O Hf Hf O O O O O Hf O Hf O Hf O Hf Hf Hf O Hf O Hf O Hf O Hf O O Hf O O Hf O Hf O O O O O O Hf Hf Hf Hf O O O O Hf O O O O O O O O O Hf O O O Ag Ag Ag Ag O Ag Ag Ag O O Ag Ag Ag O Ag Ag O", "tags": "110101100111101110000000111110101111000111001001001010011001101110010001122221121222121211112112111212122211222112112211121112211222222211112212111111111111111111", "positions_angstrom": [[7.902, 3.51, 14.57], [8.47, 3.18, 12.968], [9.562, 9.841, 6.298], [7.775, 8.604, 12.606], [8.583, 8.67, 5.69], [10.107, 8.408, 11.555], [2.882, 1.409, 14.376], [3.155, 3.699, 7.853], [9.185, 4.072, 5.593], [3.341, 5.416, 11.301], [0.02, 0.321, 10.402], [0.933, 10.438, 14.144], [7.966, 8.385, 9.359], [2.905, 9.26, 7.586], [4.08, 9.299, 10.041], [5.558, 3.274, 9.587], [2.736, 9.55, 9.157], [1.441, 1.63, 7.288], [7.373, 2.01, 5.772], [2.531, 6.176, 7.303], [7.741, 3.559, 6.224], [5.068, 5.57, 7.582], [2.299, 7.861, 5.362], [6.284, 1.317, 8.044], [2.015, 0.684, 13.208], [1.174, 2.798, 9.585], [9.492, 8.816, 9.076], [2.418, 0.597, 9.572], [7.697, 0.721, 12.263], [8.574, 0.166, 7.315], [7.052, 9.821, 11.772], [7.752, 3.458, 7.88], [4.212, 10.252, 11.354], [6.882, 2.588, 8.936], [4.921, 2.84, 11.022], [7.598, 2.304, 11.884], [7.122, 0.737, 6.788], [2.515, 6.272, 5.685], [0.587, 4.054, 7.308], [1.505, 1.698, 11.992], [6.106, 2.9, 12.143], [3.342, 5.644, 9.68], [2.121, 0.061, 5.384], [1.067, 1.28, 5.72], [8.785, 7.474, 11.854], [4.037, 5.784, 5.208], [10.129, 0.573, 5.385], [1.517, 8.678, 9.761], [3.575, 5.255, 8.137], [0.416, 9.106, 6.81], [4.475, 6.391, 11.943], [7.108, 8.424, 6.389], [9.034, 6.228, 12.763], [5.492, 5.781, 6.022], [1.964, 9.177, 6.259], [7.219, 9.597, 10.178], [4.494, 1.291, 10.982], [1.657, 3.068, 8.025], [7.347, 8.009, 7.948], [1.26, 1.386, 10.396], [8.025, 7.161, 10.435], [6.373, 9.893, 6.229], [1.965, 5.534, 12.121], [3.752, 3.81, 11.459], [0.063, 9.196, 10.213], [0.985, 2.749, 5.01], [1.237, 5.369, 5.137], [7.856, 2.36, 10.263], [6.233, 7.219, 5.756], [6.572, 4.59, 5.696], [0.334, 4.105, 5.708], [5.499, 9.739, 12.205], [7.541, 10.413, 16.431], [2.422, 8.118, 22.169], [0.659, 3.185, 23.984], [4.171, 7.004, 22.456], [5.917, 5.598, 21.97], [4.538, 4.718, 18.827], [9.152, 1.41, 18.187], [7.676, 0.378, 23.921], [5.983, 7.762, 19.63], [4.167, 3.189, 23.982], [0.666, 0.376, 23.927], [4.165, 1.753, 22.458], [0.887, 1.705, 16.771], [0.671, 7.002, 22.462], [5.672, 5.081, 17.038], [7.663, 3.187, 23.98], [9.54, 7.044, 18.19], [0.729, 6.581, 20.206], [0.386, 1.598, 20.231], [9.179, 3.246, 15.557], [9.414, 4.337, 23.557], [7.652, 1.533, 20.402], [4.03, 2.641, 18.339], [2.41, 0.341, 21.972], [9.177, 0.245, 19.89], [3.561, 9.152, 15.412], [9.362, 5.805, 19.804], [2.413, 4.336, 23.557], [0.437, 2.597, 18.549], [5.915, 2.869, 22.162], [2.938, 7.446, 16.325], [4.164, 5.628, 23.924], [0.661, 1.751, 22.455], [4.178, 8.436, 23.984], [5.922, 0.511, 19.871], [7.22, 3.95, 17.533], [5.916, 4.338, 23.551], [7.671, 8.437, 23.982], [5.922, 8.121, 22.161], [0.731, 7.978, 18.544], [3.285, 0.948, 17.559], [9.414, 5.597, 21.976], [2.92, 5.517, 19.721], [2.209, 3.622, 18.934], [9.424, 9.589, 23.553], [9.425, 8.119, 22.169], [1.404, 6.486, 15.636], [5.928, 1.566, 18.136], [7.476, 9.498, 19.656], [0.676, 8.434, 23.99], [4.551, 3.449, 16.594], [2.14, 0.302, 16.1], [7.561, 2.069, 17.098], [7.667, 1.753, 22.451], [5.924, 9.586, 23.552], [7.672, 6.77, 20.336], [4.234, 6.902, 20.362], [5.919, 0.344, 21.97], [7.662, 5.63, 23.929], [7.671, 7.004, 22.456], [4.168, 0.378, 23.926], [2.412, 2.865, 22.172], [9.42, 0.344, 21.966], [2.408, 5.593, 21.974], [4.321, 1.757, 20.25], [4.348, 6.165, 15.837], [0.226, 9.45, 19.648], [1.486, 9.033, 16.993], [0.665, 5.626, 23.934], [2.423, 9.587, 23.558], [4.848, 9.397, 19.379], [9.413, 2.871, 22.164], [9.822, 4.176, 18.871], [2.659, 10.143, 19.793], [4.894, 2.047, 14.691], [0.216, 4.674, 15.81], [8.187, 8.564, 17.382], [6.09, 6.95, 17.88], [5.477, 9.882, 16.044], [5.847, 5.61, 13.323], [4.03, 7.924, 13.51], [7.047, 4.847, 14.849], [7.024, 2.207, 15.05], [0.215, 4.28, 12.598], [7.898, 9.381, 14.646], [9.695, 0.92, 15.225], [2.933, 10.102, 12.345], [3.024, 5.183, 14.171], [0.047, 6.8, 14.096], [2.492, 6.843, 18.259]]}, "structure_after_r2SCAN": {"cell_angstrom": [10.5, 10.5, 29.0], "elements": "Si O Si O O O O O O Si O O Si O O O Si O O O Si O O O Si O O O O O Si O Si Si Si Si Si Si O O O O O Si Si O O O Si O O Si O Si Si O O Si O Si O O O O Si O O O O O Si O O O O Hf O O O O Hf O O Hf O Hf Hf O O O O O Hf O Hf O Hf O Hf Hf Hf O Hf O Hf O Hf O Hf O O Hf O O Hf O Hf O O O O O O Hf Hf Hf Hf O O O O Hf O O O O O O O O O Hf O O O Ag Ag Ag Ag O Ag Ag Ag O O Ag Ag Ag O Ag Ag O", "tags": "110101100111101110000000111110101111000111001001001010011001101110010001122221121222121211112112111212122211222112112211121112211222222211112212111111111111111111", "positions_angstrom": [[8.342, 3.364, 14.424], [8.67, 3.112, 12.748], [9.562, 9.841, 6.298], [7.883, 8.491, 12.539], [8.583, 8.67, 5.69], [10.207, 8.365, 11.514], [3.236, 1.204, 14.194], [3.155, 3.699, 7.853], [9.185, 4.072, 5.593], [3.442, 5.407, 11.308], [0.099, 0.269, 10.322], [1.267, 10.148, 13.988], [8.084, 8.274, 9.332], [2.905, 9.26, 7.586], [4.256, 9.306, 9.889], [5.633, 3.315, 9.624], [2.832, 9.539, 9.148], [1.441, 1.63, 7.288], [7.373, 2.01, 5.772], [2.531, 6.176, 7.303], [7.741, 3.559, 6.224], [5.068, 5.57, 7.582], [2.299, 7.861, 5.362], [6.284, 1.317, 8.044], [2.266, 0.525, 13.079], [1.206, 2.765, 9.585], [9.608, 8.706, 9.019], [2.5, 0.583, 9.517], [7.915, 0.626, 12.191], [8.574, 0.166, 7.315], [7.234, 9.746, 11.718], [7.752, 3.458, 7.88], [4.404, 10.232, 11.217], [6.898, 2.575, 8.93], [5.021, 2.824, 11.052], [7.734, 2.198, 11.8], [7.122, 0.737, 6.788], [2.515, 6.272, 5.685], [0.587, 4.054, 7.308], [1.65, 1.57, 11.951], [6.229, 2.733, 12.144], [3.459, 5.6, 9.678], [2.121, 0.061, 5.384], [1.067, 1.28, 5.72], [8.926, 7.346, 11.845], [4.037, 5.784, 5.208], [10.129, 0.573, 5.385], [1.643, 8.649, 9.783], [3.575, 5.255, 8.137], [0.416, 9.106, 6.81], [4.631, 6.314, 11.912], [7.108, 8.424, 6.389], [9.288, 6.204, 12.824], [5.492, 5.781, 6.022], [1.964, 9.177, 6.259], [7.378, 9.508, 10.134], [4.569, 1.29, 10.888], [1.657, 3.068, 8.025], [7.347, 8.009, 7.948], [1.339, 1.335, 10.363], [8.185, 7.046, 10.399], [6.373, 9.893, 6.229], [1.99, 5.601, 11.908], [3.869, 3.791, 11.562], [0.159, 9.141, 10.163], [0.985, 2.749, 5.01], [1.237, 5.369, 5.137], [7.908, 2.253, 10.179], [6.233, 7.219, 5.756], [6.572, 4.59, 5.696], [0.334, 4.105, 5.708], [5.672, 9.761, 12.106], [7.956, 10.028, 16.403], [2.91, 7.632, 21.873], [1.147, 2.698, 23.688], [4.659, 6.518, 22.16], [6.405, 5.112, 21.674], [4.985, 4.305, 18.52], [9.647, 0.98, 17.948], [8.164, -0.108, 23.625], [6.476, 7.329, 19.378], [4.655, 2.702, 23.687], [1.154, -0.11, 23.631], [4.653, 1.267, 22.162], [1.222, 1.362, 16.437], [1.159, 6.515, 22.167], [6.158, 4.719, 16.753], [8.151, 2.701, 23.684], [10.018, 6.515, 17.857], [1.22, 6.097, 19.888], [0.894, 1.1, 19.944], [9.78, 3.327, 15.132], [9.902, 3.851, 23.262], [8.119, 1.082, 20.086], [4.471, 2.276, 18.13], [2.898, -0.145, 21.677], [9.66, -0.225, 19.611], [4.005, 8.941, 15.248], [9.833, 5.324, 19.52], [2.901, 3.85, 23.262], [0.924, 2.158, 18.301], [6.403, 2.383, 21.867], [3.454, 7.11, 16.038], [4.652, 5.142, 23.628], [1.149, 1.265, 22.16], [4.666, 7.95, 23.688], [6.39, 0.059, 19.593], [7.678, 3.553, 17.318], [6.404, 3.852, 23.256], [8.159, 7.951, 23.686], [6.41, 7.635, 21.865], [1.157, 7.511, 18.226], [3.553, 0.638, 17.401], [9.902, 5.111, 21.681], [3.341, 5.133, 19.434], [2.656, 3.242, 18.704], [9.912, 9.103, 23.258], [9.913, 7.633, 21.873], [2.115, 6.255, 15.011], [6.313, 1.168, 17.874], [7.946, 9.046, 19.407], [1.164, 7.948, 23.694], [4.931, 3.065, 16.281], [2.483, -0.065, 15.906], [8.008, 1.664, 16.988], [8.155, 1.267, 22.156], [6.412, 9.1, 23.257], [8.162, 6.319, 20.048], [4.705, 6.468, 20.057], [6.407, -0.142, 21.674], [8.15, 5.144, 23.634], [8.159, 6.518, 22.161], [4.656, -0.108, 23.63], [2.9, 2.379, 21.876], [9.908, -0.142, 21.67], [2.896, 5.107, 21.678], [4.792, 1.311, 19.973], [4.892, 5.88, 15.615], [0.663, 8.941, 19.377], [1.862, 8.648, 16.704], [1.153, 5.14, 23.639], [2.911, 9.101, 23.262], [5.343, 8.962, 18.98], [9.901, 2.385, 21.868], [10.242, 3.657, 18.677], [3.12, 9.692, 19.482], [5.473, 1.509, 14.572], [0.708, 4.786, 15.099], [8.67, 8.07, 17.118], [6.646, 6.521, 17.638], [5.883, 9.515, 16.063], [6.004, 5.459, 13.309], [4.294, 7.88, 13.334], [7.277, 4.532, 14.766], [7.697, 1.91, 14.929], [0.237, 4.375, 12.31], [8.191, 9.164, 14.556], [10.005, 0.798, 14.937], [3.114, 9.967, 12.145], [3.494, 3.812, 14.507], [1.152, 7.329, 13.275], [2.93, 6.421, 17.915]]}, "run_times": ["melt and quench of 2 cells with the learned potential PET-MAD, 64 runs (162 atoms): 2,714 to 6,648 s each on 4 vCPUs (AMD EPYC, Intel Xeon).", "r²SCAN relaxation, 126 runs (162 atoms): 126 to 1,139 s each on 16 vCPUs (AMD EPYC, Intel Xeon).", "HSE06 single point, 3 runs (162 atoms): 479 to 527 s each on 16 vCPUs (AMD EPYC)."]}